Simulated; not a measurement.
{"formula": "La8CuSi2", "space_group": "C2/m", "property": "relaxed structure and formation energy", "method": {"name": "r²SCAN", "program": "dft", "known_error": "On alloys and other crystals with few anions or none in our tests, it missed measured formation enthalpies by 0.05 eV per atom and volumes by 1.5% on average. Its competing phases and elements may have used any of our builds. Put on one zero, their energies agreed within 0.13 meV per atom in nine of ten, but about one magnetic run in fifty ended in another state."}, "notes": ["The hull is built from a list of measured and predicted phases of these elements, in the same method. Most of those were relaxed by a learned potential and then loosely by DFT, which in a few left the potential's cell as it was.", "In our tests the cohesive energies of 22 transition metals missed by 0.4 eV per atom on average, and a compound carries its elements' errors in proportion.", "The states at the Fermi level are averaged over about 0.1 eV.", "A label such as La1 counts that element's sites, in the structure's order.", "The formation energy is relative to double hcp La, fcc Cu and diamond Si.", "Our list of phases has no other structure of this formula, so none was compared."], "values": {"formation_energy_eV_per_atom": -0.316, "energy_above_hull_meV_per_atom": 45, "cohesive_energy_eV_per_atom": 4.38, "band_gap_eV": 0.0, "states_at_fermi_level_per_eV_per_atom": 0.95, "unenhanced_sommerfeld_coefficient_mJ_per_K2_per_mol_of_atoms": 2.24, "density_g_per_cm3": 6.2, "volume_Å3_per_atom": 29.97, "magnetic_order": "none", "dimensions_of_bonding": 3, "is_polar": false, "nearest_neighbours_Å": {"La–Cu": 2.93, "La–Si": 3.16}, "neighbours": {"La1": "1 Cu at 3.26 Å, 2 Si at 3.27 Å and 10 La at 3.51 to 3.93 Å", "La2": "3 Si (2 at 3.16 and 1 at 3.29 Å), 1 Cu at 3.18 Å and 7 La at 3.34 to 3.89 Å", "La3": "4 Si (1 at 3.21, 2 at 3.28 and 1 at 3.90 Å) and 8 La at 3.34 to 3.87 Å", "La4": "2 Cu at 2.93 Å, 7 La (1 at 3.08 and 6 at 3.56 to 3.93 Å) and 1 Si at 3.25 Å", "Cu": "8 La (4 at 2.93, 2 at 3.18 and 2 at 3.26 Å) [cube]", "Si": "10 La (9 at 3.16 to 3.29 and 1 at 3.90 Å) [1 more La at 4.63 Å]"}, "lowest_mixture_of_other_formulas": [{"formula": "La11Cu4Si6", "space_group": "C2/m", "share_of_atoms": 0.477, "formation_energy_eV_per_atom": -0.586, "structure_is_by_analogy": true}, {"formula": "La", "share_of_atoms": 0.402}, {"formula": "La5Si3", "space_group": "I4/mcm", "share_of_atoms": 0.121, "formation_energy_eV_per_atom": -0.676, "structure_is_from": "the Materials Project"}], "energy_above_that_mixture_meV_per_atom": 45}, "structure": {"cell": {"a": 19.741, "b": 4.994, "c": 6.94, "beta": 105.51}, "sites": [["La", "4i", 0.093, 0, 0.4651], ["La", "4i", 0.1599, 0, 0.9867], ["La", "4i", 0.2815, 0, 0.6912], ["La", "4i", 0.4772, 0, 0.1958], ["Cu", "2a", 0, 0, 0], ["Si", "4i", 0.3222, 0, 0.2734]], "relaxed_in": "r²SCAN", "before_relaxation": {"source": "a calculated one from the Alexandria database", "space_group": "C2/m", "cell": {"a": 18.874, "b": 4.89, "c": 7.365, "beta": 106.52}, "sites": [["La", "4i", 0.0912, 0, 0.4689], ["La", "4i", 0.1629, 0, 0.9755], ["La", "4i", 0.2892, 0, 0.6807], ["La", "4i", 0.4816, 0, 0.2171], ["Cu", "2a", 0, 0, 0], ["Si", "4i", 0.3201, 0, 0.2827]]}}, "notes_on_the_results": {"notes": ["DFT reaches this structure both by itself and after a learned potential has taken the relaxation's first steps. No distortion of lower symmetry was looked for, except any that an order of spins or orbitals brings, so the crystal may be unstable against one.", "No lower state came from starting with parallel or opposed spins."]}, "run_times": {"relaxation_and_ground_state": ["The learned potential PET-MAD, first guess at the structure, which DFT may not use (11 atoms): 13 s on 4 vCPUs (AMD EPYC).", "r²SCAN single point, 5 runs (11 atoms): from 13 s (135 k-points, light settings) to 44 s (36 k-points, spin-polarised) on 4 vCPUs (AMD EPYC), summing to 1.9 min.", "r²SCAN single point, 17 runs: from 14 s to 73 s (both of those: 11 atoms, 135 k-points, spin-polarised, light settings) on 16 vCPUs, summing to 8.0 min.", "r²SCAN relaxation, 5 runs (11 atoms): from 7 s (48 k-points, 2 steps) to 2.0 min (135 k-points, spin-polarised, 14 steps) on 16 vCPUs (AMD EPYC), summing to 4.2 min.", "r²SCAN single point with band energies (11 atoms, 144 k-points, bands at 225 k-points): 20 s on 16 vCPUs (AMD EPYC).", "Together these used 3.5 vCPU-hours."]}}